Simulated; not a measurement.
{"formula": "LiEuSiO4", "space_group": "P2_1/c", "property": "electric field gradients and quadrupole couplings", "method": {"name": "r²SCAN", "program": "dft", "known_error": "In our tests on 74 crystals, none a known magnet or with a U, 83 quadrupole couplings lay typically 10% from the measured ones, but small ones can be far off, and in four salts with nearly degenerate d orbitals Fe's Mössbauer splittings were mostly 1.6 to 3 times too large."}, "notes": ["The gradients are for atoms at rest. Vzz is the tensor's principal value of largest size. A coupling is the size of eQVzz/h, for the isotope's tabulated quadrupole moment Q (Stone, IAEA, INDC(NDS)-0833, 2021). A site's number counts its element's sites in the structure's order.", "Spin–orbit coupling is left out, which can move the gradients at and beside Eu. In our tests it moved some heavy elements' by next to nothing, and Bi's in Bi₂Se₃ by over half.", "The gradients are those of the magnetic state, whose order, uneven filling of the orbitals or slight distortion can give a site a gradient or an asymmetry that the structure's symmetry forbids. Where it makes a site's atoms differ, the largest is given. An NQR line leaves out the hyperfine field of that order, which would split it.", "The remaining notes are on the crystal's structure and ground state.", "r²SCAN puts Eu's filled 4f levels too high, which narrows the gap of a compound of divalent Eu or closes it, and its volume can be 5% too small. It also binds trivalent Eu too weakly, by about 0.6 eV for each Eu atom beyond its usual error, in our test against measurement.", "Beside the open 4f shell of trivalent Ce, Eu or Yb, the gap in r²SCAN usually opens at the 4f levels, and was 4 to 8 times too narrow in our tests on five oxides.", "r²SCAN can choose the wrong magnetic order, or give one to a crystal that really has none."], "caution": "The crystal's structure or ground state is in some doubt; see the notes after the results.", "structure": {"cell": {"a": 5.488, "b": 6.252, "c": 10.972, "beta": 112.92}, "sites": [["Li", "4e", 0.0729, 0.1341, 0.4289], ["Eu", "4e", 0.449, 0.6211, 0.6501], ["Si", "4e", 0.0899, 0.6521, 0.3577], ["O", "4e", 0.1759, 0.6624, 0.9709], ["O", "4e", 0.2195, 0.0673, 0.9429], ["O", "4e", 0.2313, 0.6609, 0.251], ["O", "4e", 0.229, 0.1399, 0.2218]], "relaxed_in": "r²SCAN", "starting_structure": "a guess, made by putting other elements into another crystal's structure, and relaxing or resizing it with learned potentials"}, "values": {"sites": {"Li": {"Vzz_1e21_V_per_m2": -0.184, "asymmetry": 0.12, "Vzz_axis": "at 13° to its shortest bond (to O)", "isotope": "7Li", "quadrupole_coupling_size_MHz": 0.178, "highest_NQR_line_MHz": 0.089}, "Eu": {"Vzz_1e21_V_per_m2": null}, "Si": {"Vzz_1e21_V_per_m2": 2.05, "asymmetry": 0.39}, "O1": {"Vzz_1e21_V_per_m2": 3.78, "asymmetry": 0.3, "isotope": "17O", "quadrupole_coupling_size_MHz": 2.34, "highest_NQR_line_MHz": 0.69}, "O2": {"Vzz_1e21_V_per_m2": 3.38, "asymmetry": 0.25, "isotope": "17O", "quadrupole_coupling_size_MHz": 2.09, "highest_NQR_line_MHz": 0.62}, "O3": {"Vzz_1e21_V_per_m2": 4.1, "asymmetry": 0.21, "isotope": "17O", "quadrupole_coupling_size_MHz": 2.54, "highest_NQR_line_MHz": 0.754}, "O4": {"Vzz_1e21_V_per_m2": 4.34, "asymmetry": 0.29, "isotope": "17O", "quadrupole_coupling_size_MHz": 2.69, "highest_NQR_line_MHz": 0.793}}}, "ground_state": {"method": "r²SCAN", "program": "dft", "energy_above_hull_meV_per_atom": 5, "magnetic_order": "ferromagnetic", "kind_of_order_is_decided_in_this_method": false}, "notes_on_the_results": {"notes": ["In 10²¹ V/m², Vzz comes out as +8.87 (asymmetry 0.17) at Eu. That isn't given as a value, since the f shell isn't half full, and this calculation can't be relied on for which of its orbitals are filled.", "Among the atoms of Li, Vzz lies along 2 different directions.", "The remaining notes are on the crystal's structure and ground state.", "Learned potentials relaxed some other structures of this formula and put them higher, and DFT didn't calculate them, so one may still be lower.", "Its Eu has a moment of about 6 μB, which marks it as trivalent, or nearly so. The real trivalent ion has no moment in its ground state, since its orbital moment, which is left out here, cancels its spin. r²SCAN also puts its one empty majority-spin 4f level at or just above the Fermi level, which closes any real gap or makes it far too narrow.", "The magnetic order is undecided, since the lowest states are too close to rank with confidence.", "The gap depends on the order: in r²SCAN and on the same k-points, another state, with opposed spins and no net moment, has a gap that is 0.05 eV wider."]}, "run_times": {"this_property": ["r²SCAN single point with electric field gradients (28 atoms, 126 k-points, spin-polarised): 1.8 min on 16 vCPUs (Intel Xeon)."]}}